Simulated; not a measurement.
{"formula": "Ti12NiZn3", "space_group": "P4/mmm", "property": "magnetic moments under pressure", "method": {"name": "r²SCAN, from cells of slightly less and more volume with the shape and atoms relaxed, at 0 K", "program": "dft", "known_error": "In our tests of r²SCAN on three strongly magnetic metals, the net moment's fall with pressure was within 12% of the measured one in two of them, but three times too small in YFe₂, and in 29 crystals whose d ln m/d ln V was 1 or more, another meta-GGA found no magnetic order in half, and typically differed by a factor of two in the rest."}, "notes": ["The remaining notes are on the crystal's structure and ground state.", "r²SCAN can give a metal moments that are too large, or that the real one lacks, and can choose the wrong order."], "caution": "Some of these results are doubtful; see the notes after them.", "values": {"log_moment_slope_with_log_volume": null, "hydrostatic_bulk_modulus_GPa": 111}, "structure": {"cell": {"a": 4.007, "c": 15.78}, "sites": [["Ti", "1a", 0, 0, 0], ["Ti", "1b", 0, 0, 0.5], ["Ti", "2g", 0, 0, 0.2463], ["Ti", "4i", 0, 0.5, 0.1191], ["Ti", "4i", 0, 0.5, 0.3737], ["Ni", "1c", 0.5, 0.5, 0], ["Zn", "1d", 0.5, 0.5, 0.5], ["Zn", "2h", 0.5, 0.5, 0.2468]], "relaxed_in": "r²SCAN", "starting_structure": "a calculated one from the Alexandria database"}, "ground_state": {"method": "r²SCAN", "program": "dft", "energy_above_hull_meV_per_atom": 65, "magnetic_order": "ferrimagnetic", "kind_of_order_is_decided_in_this_method": false}, "notes_on_the_results": {"notes": ["With 2% less and more volume (steps of 0.02 in ln V), and the shape and atoms relaxed, in the same magnetic order, the pressure changes by +2.38 and −2.08 GPa, which is a bulk modulus of 111 GPa. Each 1% of volume changes a by 0.35% and c by 0.30%.", "The integral of the spin density's size, which is 0.40 μB per atom, changes by −8.35% when squeezed and by +16.39% when stretched. Those make no single slope, as where the spin state changes. The squeezed side alone gives a d ln m/d ln V of 4.17 and the stretched side 8.20, and neither counts as a result.", "The remaining notes are on the crystal's structure and ground state.", "The magnetic order is undecided, since the lowest states are too close to rank with confidence."]}, "run_times": {"this_property": ["r²SCAN relaxation in a fixed cell, 5 runs (16 atoms, 392 k-points, spin-polarised): from 3.0 min (4 steps) to 16 min (6 steps) on 16 vCPUs (Intel Xeon), summing to 31 min."]}}